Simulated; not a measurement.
{"step": "AlH(CH3)2I* → AlH(CH3)2* + I*", "face": "Al₃Ti(110)", "about": "Part of a network of reactions for the thermal atomic layer deposition of Al3Ti on itself. The slab was cut from the crystal at rev-vdW-DF2's lattice (a = 3.833, c = 8.610 Å), and is 8.1 Å thick, with its lowest 57% of atoms held and Al outermost. In rev-vdW-DF2 it had the lowest surface energy of 23 endings of 9 low-index faces that aren't polar, each in its smallest cell, at chemical potentials midway between those of the film's equilibria with its two neighbouring solids. In rev-vdW-DF2's tests of this slab with Cl, CO and an adatom, a finer k-mesh than the energies' moved an energy of adsorption by up to 0.03 eV (1.9%), a wider cell (where the site was the same) by 0.007 eV (0.5%), and more held layers by 0.07 eV (4.5%), where the percentages are of those energies' mean size.", "method": "Plane-wave PAW DFT in our DFT code. rev-vdW-DF2 made the structures and vibrations, from starts that learned potentials proposed, and r²SCAN+rVV10, optB88-vdW and RPBE are single points on those structures. optB88-vdW is close kin to rev-vdW-DF2, so their agreement shows little, and RPBE has no dispersion, so it binds large fragments too weakly. A star marks what is adsorbed. Each fragment is alone in its cell on a clean face, where a film that grows is crowded and rough. Energies are electronic, with no zero-point energy unless they say so. The slab is Al66Ti18, with its lowest 48 atoms held, in a cell of 1.40 nm² by 25 Å, with a dipole correction. Its k-mesh is 2×2 shifted for structures and 3×3 shifted for energies, which are extrapolated from a Gaussian smearing of 0.2 eV. Each energy had a search for lower electronic states. rev-vdW-DF2's also tested for a magnet, and the other methods have spin only where it found one. Wavenumbers are with the slab held still, so by the reduced mass the stretch of a bond to one of its atoms is too low, by up to about half where that atom is much the lighter. Reactants and products are each at their lowest found, and apart, from runs that aren't among those timed here. For a metal complex that any cycle doses, a whole silane, H2, O2, O3 and N2O, that is only among the forms in which it lands from the gas. Atoms count as bonded within 1.22 times the sum of their covalent radii plus 0.1 Å, and hollows of different stacking aren't told apart.", "search": "The learned potential PET-MAD began 18 scans and 40 guesses with the bonds half made, and refined the lowest, which it also tried at 24 other places. Another learned potential climbed from 32 copies of the lowest tops. A second search began from a low pose of AlH(CH3)2I* that DFT had relaxed, and DFT also tried pulling that apart. DFT tried 3 of the lowest paths, and a lower one may exist. Moves between sites and conformers are taken to be faster than the step. One calculator jumped between all these structures, which is the likely cause of any warning on its trajectory's energy.", "known_errors": ["Against 15 barriers of small molecules on Ru, Rh, Ir and NiAl, derived from measurements (three are those of functionals that match molecular beams, one of them RPBE), the mean absolute error was 0.41 eV (46% of the mean size) in rev-vdW-DF2, 0.50 (55%) in r²SCAN+rVV10, 0.35 (39%) in optB88-vdW and 0.16 (18%) in RPBE. On average rev-vdW-DF2 put the 7 from the gas 0.56 eV (77%) too low, the 5 splittings on the surface 0.29 eV (31%) too low and the 3 recombinations 0.28 eV (22%) too high. In rev-vdW-DF2, 29 differences between them of over 0.2 eV (0.87 on average) were 58% off, and 86% had the right sign. So rev-vdW-DF2 missed our pass mark (0.2 eV and 25%, with differences under 50% off and 85% right in sign). RPBE met it. Trends between faces are barely tested. No measured case had a halogen, a precursor or a large ligand, or was on Mo or a silicide.", "In all 26 whole reactions that were checked against tabulated enthalpies (of metal halides, carbonyls and RuO₄), all four methods put the way from the gaseous precursor to the film too far uphill, by a mean 1.6 to 1.9 eV a molecule (47% to 57% of the mean size). Their spread doesn't show this error, and how it's shared among the steps is unknown.", "A random 162 steps were searched again on PET-MAD alone, about three times as hard and from another seed. In rev-vdW-DF2 its top was over 0.1 eV lower (about 14% of a typical barrier) in 24, and that much higher in 11. Only 10 of the lower ones were converged saddles that lead to the products, and those were at most 0.5 eV lower.", "As a test of the program alone, VASP made r²SCAN+rVV10 single points on the same structures for 1099 steps of smaller fragments without spin. Its barriers differed from our DFT code's by a mean 0.004 eV (0.6% of their mean size), and by at most 0.03."], "outcome": "The top is a saddle that was converged on DFT's forces, with a negative curvature along its mode. DFT relaxations from its two sides gave the structures before and after it. Those could stop at 0.05 eV/Å, so either may be a shelf and no true minimum.", "top_above_the_reactants_eV": {"rev-vdW-DF2": 0.15, "r²SCAN+rVV10": 0.09, "optB88-vdW": 0.21, "RPBE": 0.14, "range": "0.12 eV, 81% of their mean size (0.12 eV without RPBE)"}, "reaction_energy_eV": {"rev-vdW-DF2": 0.02, "r²SCAN+rVV10": -0.07, "optB88-vdW": 0.03, "RPBE": -0.17, "range": "0.20 eV, of values near zero (0.10 eV without RPBE)", "signs": "too near zero to tell"}, "rates": {"about": "By transition-state theory, at kT/h over the highest in free energy of the top and the two sides, with no tunnelling, diffusion or count of equivalent paths. Where two fragments meet, a constant is per site, and is to be multiplied by both coverages. The adsorbate's atoms vibrate harmonically on a rigid slab, with imaginary modes and those under 50 cm⁻¹ raised to that, which understates the entropy of what is loosely bound.", "°C": [200, 300, 400], "forward": {"rev-vdW-DF2_zero_point_change_to_the_top_eV": -0.03, "rev-vdW-DF2_prefactor_over_the_top_at_300_°C_per_s": "5.9e+11", "log10_rate_constant_per_s": {"rev-vdW-DF2": [10.5, 10.7, 10.9], "r²SCAN+rVV10": [11.2, 11.3, 11.4], "optB88-vdW": [9.8, 10.2, 10.4], "RPBE": [10.6, 10.8, 10.9], "range": [1.4, 1.1, 1.0], "range_without_RPBE": [1.4, 1.1, 1.0]}}, "backward": {"rev-vdW-DF2_zero_point_change_to_the_top_eV": -0.04, "rev-vdW-DF2_prefactor_over_the_top_at_300_°C_per_s": "9.9e+11", "log10_rate_constant_per_s": {"rev-vdW-DF2": [11.1, 11.2, 11.4], "r²SCAN+rVV10": [10.7, 10.9, 11.1], "optB88-vdW": [10.5, 10.8, 11.0], "RPBE": [9.1, 9.6, 10.0], "range": [2.0, 1.6, 1.4], "range_without_RPBE": [0.6, 0.4, 0.4]}}}, "in_rev-vdW-DF2": {"apart": {"AlH(CH3)2I*": "Al to 2 Al and 1 Ti; H to 1 Ti; I to 2 Al", "AlH(CH3)2*": "Al to 2 Al and 1 Ti; C to 1 Al; H to 1 Al", "I*": "I to 2 Al"}, "along_the_path": {"before": {"eV_against_the_top_on_the_structures_mesh": -0.01, "parting_Al1–I11_Å": 2.87, "bonded": "Al to 2 Al and 1 Ti; C to 1 Al; H to 1 Al and 1 Ti; I to 1 Al"}, "top": {"eV_against_the_top_on_the_structures_mesh": 0.0, "parting_Al1–I11_Å": 3.2, "bonded": "Al to 3 Al and 1 Ti; C to 1 Al; H to 1 Al and 1 Ti; I to 2 Al"}, "after": {"eV_against_the_top_on_the_structures_mesh": -0.02, "parting_Al1–I11_Å": 3.75, "bonded": "Al to 3 Al and 1 Ti; C to 1 Al; H to 1 Al and 1 Ti; I to 2 Al"}}, "at_the_top": {"bonds_to_the_slab_Å": {"Al1–Al(s)": [2.59, 2.99, 3.13], "Al1–Ti(s)": [2.71], "C6–Al(s)": [2.18], "H10–Ti(s)": [1.86], "H10–Al(s)": [1.94], "I11–Al(s)": [2.78, 3.22]}, "own_bonds_Å": {"Al1–C2": 1.97, "Al1–C6": 2.23, "Al1–H10": 2.0, "Al1–I11": 3.2}, "bader_charge_e": -1.65, "bader_charges_e": {"Al1": 1.42, "C2": -0.71, "C6": -0.9, "I11": -0.67}, "work_function_eV": {"clean": 4.3, "with_it": 4.33}, "d_band_centre_of_the_bonded_atoms_when_clean_eV": 1.23, "largest_move_of_a_slab_atom_Å": 0.2, "wavenumbers_cm-1": "25i 29 70 78 100 114 131 154 172 199 223 283 372 404 542 608 620 641 643 671 1178 1194 1288 1378 1380 1394 1396 2901 2916 2955 2986 2995 3003", "structure_Å": "Al1 0.00 0.00 1.48; C2 0.10 -1.18 3.05; H3 -0.71 -1.93 3.03; H4 0.00 -0.61 3.99; H5 1.06 -1.72 3.08; C6 1.11 1.75 2.31; H7 0.33 1.68 3.09; H8 2.03 1.28 2.69; H9 1.31 2.83 2.25; H10 -1.48 -0.67 0.31; I11 -2.63 1.43 2.60; Ti(s) -0.42 -0.32 -1.18; Al(s) 1.03 1.96 0.14; Al(s) 1.01 -2.54 -0.05; Al(s) -1.77 1.92 0.01; Al(s) -1.75 -2.56 -0.05; Al(s) -4.47 1.85 -0.01"}}, "run_times": ["a search for a fragment's poses with the learned potential PET-MAD (95 atoms): 582 s on 16 vCPUs (AMD EPYC).", "a search for a step's saddles with the learned potential PET-MAD, 2 runs (95 atoms): 856 to 2,025 s each on 16 vCPUs (AMD EPYC, Intel Xeon).", "rev-vdW-DF2 search for a saddle and its ends in our DFT code, with the learned potential PET-MAD choosing the steps, 4 runs (95 atoms): 177 to 5,683 s each on 16 vCPUs (AMD EPYC, Intel Xeon).", "rev-vdW-DF2 relaxation of a slab in our DFT code (84 atoms): 22 s on 16 vCPUs (AMD EPYC).", "rev-vdW-DF2 single point on a slab in our DFT code, with a search for lower electronic states, 3 runs (84 to 95 atoms): 16 to 228 s each on 16 vCPUs (AMD EPYC).", "r²SCAN+rVV10 single point on a slab in our DFT code, with a search for lower electronic states, 2 runs (84 to 95 atoms): 87 to 91 s each on 16 vCPUs (AMD EPYC).", "optB88-vdW single point on a slab in our DFT code, with a search for lower electronic states, 2 runs (84 to 95 atoms): 23 to 90 s each on 16 vCPUs (AMD EPYC).", "RPBE single point on a slab in our DFT code, with a search for lower electronic states, 2 runs (84 to 95 atoms): 21 to 44 s each on 16 vCPUs (AMD EPYC, Intel Xeon).", "searches for saddles and their ends with a learned potential, and not DFT (95 atoms): 18 s on one shared H100.", "rev-vdW-DF2 force constants of an adsorbate by finite differences in our DFT code, 2 runs (95 atoms): 681 to 948 s each on 16 vCPUs (Intel Xeon)."]}